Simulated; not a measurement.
{"formula": "AcTi4S8", "space_group": "R-3m", "property": "band gap", "method": {"name": "HSE06, without phonons or spin–orbit coupling", "program": "dft", "known_error": "In our tests HSE06 left no gap in two magnets that are measured to have one of about 1 eV or more."}, "notes": ["The calculation keeps the crystal's symmetry, so it could miss a gap that needs orbitals or charges to order, or atoms to pair."], "caution": "Some of these results are doubtful; see the notes after them.", "structure": {"cell": {"a": 6.912, "c": 21.284}, "sites": [["Ac", "3a", 0, 0, 0], ["Ti", "3b", 0, 0, 0.5], ["Ti", "9d", 0.5, 0, 0.5], ["S", "6c", 0, 0, 0.2324], ["S", "18h", 0.1636, 0.8364, 0.5675]], "relaxed_in": "r²SCAN", "starting_structure": "a calculated one from the Alexandria database"}, "values": {"band_gap_eV": 0.0, "sizes_of_the_largest_moments_within_atomic_spheres_μB": {"Ti": 0.64}}, "ground_state": {"method": "r²SCAN", "program": "dft", "energy_above_hull_meV_per_atom": 17, "band_gap_eV": 0.0, "band_gap_with_spin_orbit_eV": 0.0, "magnetic_order": "ferrimagnetic", "kind_of_order_is_decided_in_this_method": false}, "notes_on_the_results": {"notes": ["It isn't counted as a half-metal in HSE06: the majority spin has a gap of 0.56 eV, but the Fermi level lies at or beyond its lower edge.", "HSE06 was started in more than one way, since it can stay in whichever state of an open shell it begins with.", "The run that is given began from a filling of the orbitals that a search in PBEsol+U had found, with a U on the d or f orbitals in its semilocal first stage alone.", "Its moments differ in size from r²SCAN's: 0.64 μB on one Ti, against 0.04.", "HSE06's run for the gap ends with other moments than the ground state's: the net moment per formula unit goes from 0.09 to 2.95 μB and the moment on one Ti goes from 0.04 to 0.64 μB.", "The remaining notes are on the crystal's structure and ground state.", "The magnetic order is undecided, since the lowest states are too close to rank with confidence. DFT often gives a metal weak moments that the real one lacks, so this one's may not be real."]}, "run_times": {"this_property": ["HSE06 single point with band energies, 2 runs (13 atoms, 4×4×4 k-mesh, bands at 3 k-points, spin-polarised): 79 to 83 s each on 32 vCPUs (Intel Xeon).", "PBEsol+U single point, 2 runs (13 atoms, 16 k-points, spin-polarised): 6 to 7 s each on 4 vCPUs (AMD EPYC).", "PBEsol+U search for the lowest filling of the orbitals (13 atoms, 16 k-points, spin-polarised, light settings): 33 s on 4 vCPUs (AMD EPYC).", "Together these used 89 vCPU-minutes."]}}